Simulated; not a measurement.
{"formula": "VSe2", "space_group": "P-3m1", "property": "surface energy and work function", "of": {"face": "(1 0 -1 3)", "termination": "Se, with Se at 1.68 Å, V at 1.82 Å and Se at 3.36 Å beneath it as cut"}, "method": {"name": "r²SCAN+rVV10 on a slab", "program": "dft", "known_error": "In our r²SCAN tests on four faces of Fe and Ni, work functions were 0.25 to 1.0 eV too low, and Fe's mean surface energy matched measurement; other magnets' are untested."}, "notes": ["The slab was started in the crystal's magnetic order, and no other was tried at the face.", "The surface stress is rough: in our test on one face of a metal, it went from 0.8 to 1.9 N/m with the mesh and the thickness.", "Layers, chains or molecules can stay where the learned potential left them, with forces under the limit, so the outer atoms' moves are unsure.", "The moments are sizes, for each element's outermost atoms, however deep those lie. Each is within a sphere whose radius is about 0.4 of its atom's shortest bond, so a change in that bond at the face changes the value by that alone.", "The cut isn't flat, but goes round some atoms.", "The cut breaks 5.5 V–Se (2.49 Å) bonds per nm², for the two new faces together.", "The slab is bare and stoichiometric. A learned potential (PET-OMat) chose its cut and starting positions, from which r²SCAN+rVV10 relaxed it. A reconstruction may have been missed, and no other thickness was tried.", "The remaining notes are on the crystal's structure and ground state.", "Without a U, r²SCAN+rVV10 can turn an insulating sulfide or selenide with moments into a metal, as r²SCAN did GaV₄S₈ in our tests, though most such metals had no gap in HSE06 either.", "r²SCAN+rVV10 can give a metal moments that are too large, or that the real one lacks, and can choose the wrong order."], "caution": "The crystal's structure or ground state is in some doubt; see the notes after the results.", "structure": {"cell": {"a": 3.407, "c": 6.127}, "sites": [["V", "1a", 0, 0, 0], ["Se", "2d", "1/3", "2/3", 0.2498]], "relaxed_in": "r²SCAN+rVV10", "starting_structure": "a calculated one from the Materials Project", "slab": {"atoms": 21, "thickness_A": 11.8, "surface_cell": {"a": 3.41, "b": 10.9, "gamma": 81.0}}}, "values": {"surface_energy_J_per_m2": 0.4, "work_function_eV": 5.68, "tensile_surface_stress_averaged_over_directions_N_per_m": 0.4, "outer_atoms_move_out_from_slab_middle_A": {"Se": -0.39}, "moment_within_spheres_of_topmost_atoms_μB": {"V": 0.76}, "their_moment_within_spheres_in_the_crystal_μB": {"V": 1.23}}, "measured": ["Measured on VSe2 (P-3m1): work function 5 eV (film, 1 layer, 300 K, synchrotron photoemission)."], "ground_state": {"method": "r²SCAN+rVV10", "program": "dft", "energy_above_hull_meV_per_atom": 11, "magnetic_order": "ferromagnetic", "kind_of_order_is_decided_in_this_method": false}, "notes_on_the_results": {"notes": ["The remaining notes are on the crystal's structure and ground state.", "Another structure of this formula, one built by analogy with a form of TaSe₂, in space group R3m, lies 5 meV per atom below the crystal.", "The magnetic order is undecided, since the lowest states are too close to rank with confidence."]}, "run_times": {"this_property": ["The learned potential PET-OMat, first guess at the structure, which DFT may not use (3 atoms): 9 s on 4 vCPUs (AMD EPYC).", "The learned potential PET-OMat, screening and relaxations of candidate slabs, 3 runs (at most 96 atoms): from 35 s to 48 s (both of those: 1 face) on 16 vCPUs, summing to 2.0 min.", "r²SCAN+rVV10 relaxation in a fixed cell, 3 runs (spin-polarised, cell with vacuum): from 43 s (9 atoms, 121 k-points, 3 steps) to 13 min (21 atoms, 44 k-points, 6 steps) on 16 vCPUs, summing to 23 min.", "r²SCAN+rVV10 single point, 5 runs (spin-polarised): from 20 s (9 atoms, 256 k-points, cell with vacuum) to 12 min (21 atoms, 80 k-points, cell with vacuum) on 16 vCPUs, summing to 21 min.", "r²SCAN+rVV10 single point (3 atoms, 2,816 k-points, spin-polarised): 27 s on 4 vCPUs (AMD EPYC).", "Together these used 12 vCPU-hours.", "These runs were for 3 cuts of its faces together."]}}